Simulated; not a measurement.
{"formula": "CsPb2GaCl8", "space_group": "P-1", "property": "orbital make-up of the electronic states", "method": {"name": "r²SCAN+rVV10, with Löwdin's projections of the states", "program": "our DFT code", "known_error": "In our tests on 61 crystals, our DFT code and VASP agreed within 0.05 eV on a centre and 1 point on a share nine times in ten, but another choice of orbitals often changes a share by 10 to 60% of itself, and typically moves a centre by 0.1 eV, or by 0.3 for an early metal's d and 0.7 for a metal's p."}, "notes": ["Our DFT code projects the states on free atoms' orbitals, made orthogonal by Löwdin's method, and our own script averages over energy, so counts and shares are approximate.", "A shell's centre is the mean energy of the middle 80% of its filled states, over all its element's atoms, and its marks are the means around their 10% and 90% points. Its count includes its share of the bonds, so a formally empty shell has one too.", "Energies are from the valence-band top, and states are counted down to −17 eV. A shell may have gaps between its marks, so its centre is a mean and needn't be a level. Weight in a distant band can pull a mark far out, and the centre too.", "The shares of the highest filled and the lowest empty state are means over any states that are degenerate with them. Those within 0.3 eV can differ, since a flatter band nearby can outweigh that state.", "The rest of the states lies in shells that aren't named, such as most elements' outer s, or in no orbital, as between the atoms. Most metals' empty p shells aren't projected on, so their neighbours' counts and shares take in part of that weight.", "The empty d shell of Cs isn't projected on, so the other atoms' shares take in part of that weight.", "These states are calculated without spin–orbit coupling, which would split Cs 5p and Pb 6p.", "The remaining notes are on the crystal's structure and ground state.", "Without spin–orbit coupling, the gap in r²SCAN+rVV10 of a halide of Tl or Pb is typically about 10% too narrow.", "With spin–orbit coupling a gap in r²SCAN+rVV10 is usually too narrow, so it needn't be nearer the real one than the gap without."], "values": {"filled_shells": {"Cs 5p": {"electrons_per_atom": 6.0, "centre_eV": -6.17, "lower_mark_eV": -6.2, "upper_mark_eV": -5.8}, "Pb 6s": {"electrons_per_atom": 2.0, "centre_eV": -5.83, "lower_mark_eV": -7.2, "upper_mark_eV": -0.5}, "Pb 6p": {"electrons_per_atom": 1.2, "centre_eV": null, "lower_mark_eV": null, "upper_mark_eV": -1.4}, "Ga 4s": {"electrons_per_atom": 0.9, "centre_eV": -7.39, "lower_mark_eV": -15.0, "upper_mark_eV": -5.5}, "Ga 4p": {"electrons_per_atom": 1.6, "centre_eV": null, "lower_mark_eV": null, "upper_mark_eV": -2.9}, "Cl 3p": {"electrons_per_atom": 5.5, "centre_eV": -1.71, "lower_mark_eV": -3.8, "upper_mark_eV": -0.6}}, "shares_within_0.3_eV_of_the_valence_band_top_percent": {"Cl 3p": 81, "Pb 6s": 16, "Pb 6p": 2, "the rest": 1}, "shares_within_0.3_eV_of_the_conduction_band_bottom_percent": {"Ga 4s": 43, "Cl 3p": 33, "Pb 6p": 10, "the rest": 14}, "shares_of_the_highest_filled_state_percent": {"Cl 3p": 79, "Pb 6s": 19, "Pb 6p": 1}, "shares_of_the_lowest_empty_state_percent": {"Ga 4s": 44, "Cl 3p": 32, "Pb 6p": 6, "the rest": 17}}, "structure": {"cell": {"a": 6.637, "b": 6.657, "c": 8.21, "alpha": 71.73, "beta": 90.7, "gamma": 91.13}, "sites": [["Cs", "1a", 0, 0, 0], ["Pb", "2i", 0.4669, 0.4633, 0.2659], ["Ga", "1g", 0, 0.5, 0.5], ["Cl", "2i", 0.0298, 0.4321, 0.229], ["Cl", "2i", 0.25, 0.7675, 0.4104], ["Cl", "2i", 0.2476, 0.2465, 0.6177], ["Cl", "2i", 0.4852, 0.7772, 0.9556]], "relaxed_in": "r²SCAN+rVV10", "starting_structure": "a calculated one from the Alexandria database"}, "ground_state": {"method": "r²SCAN+rVV10", "program": "our DFT code", "energy_above_hull_meV_per_atom": 72, "magnetic_order": "none"}, "notes_on_the_results": {"notes": ["Part of Pb 6p lies far down, among the s bands, which pull its lower mark down to −14.2 eV, and can pull its centre too, which comes out at −4.10 eV, so neither is given as a value.", "Part of Ga 4p lies far down, among the s bands, which pull its lower mark down to −14.3 eV, and can pull its centre too, which comes out at −8.07 eV, so neither is given as a value.", "The highest energy at which Cs 5p holds most of the states is −6.01 eV, and the next band begins 0.25 eV above that."]}, "run_times": {"this_property": ["Our DFT code, r²SCAN+rVV10 single point with density of states (12 atoms, 4×4×4 k-mesh, 567-point k-mesh for the density of states): 44 s on 16 vCPUs (Intel Xeon)."]}}